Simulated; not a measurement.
{"formula": "C10H18CaCl2N2O4", "space_group": "P2_1/c", "property": "effective masses", "method": {"name": "r²SCAN+rVV10 without spin–orbit coupling or phonons, as the bare bands' conductivity masses, averaged over each edge's carriers at 300 K", "program": "The DFT code and BoltzTraP2 26.3.1"}, "notes": ["The layers lie in the bc plane.", "A carrier's mass is the harmonic mean over directions.", "The distance to the next band is the least at one k-point, among the states within 0.1 eV of the edge.", "A density-of-states mass gives the effective density of states at 300 K, and can lie under the conductivity mass where a band isn't parabolic.", "Values are capped at 50 mₑ. A heavier mass is only rough, and the interpolation's noise can make it far too light.", "Coordinates of k are in the reciprocal axes of the conventional cell.", "The remaining notes are on the crystal's structure and ground state.", "The gap in r²SCAN+rVV10 is typically 20 to 30% too narrow, by our tests."], "caution": "Some of these results are doubtful; see the notes after them.", "values": {"electron_mass_mₑ": 8.5, "electron_masses_by_direction_mₑ": {"along b": 5.5, "at 2° from c": 6.8, "at 2° from the normal to the bc plane": 47}, "electron_mass_within_layers_mₑ": 6.0, "electron_density_of_states_mass_mₑ": 8.2, "effective_density_of_conduction_states_at_300_K_per_cm3": 5.9e+20, "conduction_bottom_at": "Γ", "distance_to_the_next_conduction_band_eV": 0.0, "hole_mass_mₑ": 15, "hole_masses_by_direction_mₑ": {"along b": 11, "at 13° from c": 11, "at 13° from the normal to the bc plane": "over 50"}, "hole_mass_within_layers_mₑ": 11, "hole_density_of_states_mass_mₑ": 12, "effective_density_of_valence_states_at_300_K_per_cm3": 1.1e+21, "valence_top_at": "near k = (0.3, 0, −0.2)", "distance_to_the_next_valence_band_eV": 0.0}, "structure": {"cell": {"a": 10.581, "b": 9.197, "c": 7.417, "beta": 107.44}, "sites": [["Ca", "2a", 0, 0, 0], ["C", "4e", 0.0906, 0.1393, 0.633], ["C", "4e", 0.2011, 0.1018, 0.5473], ["C", "4e", 0.3306, 0.1812, 0.6454], ["C", "4e", 0.3755, 0.5686, 0.2077], ["C", "4e", 0.3998, 0.078, 0.8053], ["O", "4e", 0.0477, 0.2335, 0.1085], ["O", "4e", 0.052, 0.0404, 0.7212], ["N", "4e", 0.2355, 0.5571, 0.0784], ["H", "4e", 0.1648, 0.1224, 0.396], ["H", "4e", 0.1698, 0.6032, 0.1396], ["H", "4e", 0.2261, 0.606, 0.9493], ["H", "4e", 0.3119, 0.2097, 0.1895], ["H", "4e", 0.3533, 0.0802, 0.9185], ["H", "4e", 0.3896, 0.1914, 0.5477], ["H", "4e", 0.3818, 0.6623, 0.2991], ["H", "4e", 0.4394, 0.585, 0.1181], ["H", "4e", 0.5054, 0.1001, 0.8635], ["Cl", "4e", 0.2551, 0.5877, 0.6718]], "relaxed_in": "r²SCAN+rVV10", "starting_structure": "a measured one from the Crystallography Open Database"}, "ground_state": {"method": "r²SCAN+rVV10", "program": "dft", "energy_above_hull_meV_per_atom": 113, "magnetic_order": "none"}, "notes_on_the_results": {"notes": ["Holes, whose edge lies at a point near k = (0.3, 0, −0.2): 10.8 mₑ along b, 11.3 at 13° from c and 53 at 13° from the normal to the bc plane, with a harmonic mean of 15.0. Within the layers the mass runs from 10.8 mₑ along b to 11.8 along c, with a harmonic mean of 11.3. Their density-of-states mass, with all bands and valleys, is 12.1 mₑ. At the edge's own wavevector, the next band lies 0.09 eV lower. Among the states within 0.1 eV of the edge, that vertical distance falls to zero.", "A check of the slopes at some points suggests that the interpolation makes the electrons about 11% too heavy.", "A check of the slopes at some points suggests that the interpolation makes the holes about 8% too heavy."], "on_the_method": {"known_error": "We have no test on bands as narrow as its electrons' and holes', whose masses depend strongly on the functional, and whose real carriers often hop as small polarons."}}, "run_times": {"this_property": ["r²SCAN+rVV10 single point with band energies, 6 runs (74 atoms, 20 k-points): from 13 s (bands at 2 k-points) to 2.0 min (bands at 320 k-points) on 16 vCPUs (AMD EPYC), summing to 6.7 min.", "BoltzTraP2, band interpolation and Boltzmann transport (74 atoms, 18 bands, 330 irreducible k-points): 4 s on 4 vCPUs (AMD EPYC).", "Together these used 1.8 vCPU-hours."]}}